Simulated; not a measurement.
{"formula": "PbSn3Te4", "space_group": "Cmmm", "property": "thermal expansion", "method": {"name": "harmonic phonons by finite displacements in r²SCAN+rVV10", "program": "Our DFT code for the forces and phonopy 4.13 for the interpolation, with our own scripts for the force constants and sums", "known_error": "In our tests of r²SCAN, 11 of 136 crystals with a measured structure had an imaginary mode, and in 7 crystals whose lowest mode was at 20i to 73i cm⁻¹, VASP's lay within 9 cm⁻¹ of it."}, "notes": ["The vibrations are calculated without spin–orbit coupling, which can shift them with such heavy atoms.", "The remaining notes are on the crystal's structure and ground state.", "Without spin–orbit coupling, the gap in r²SCAN+rVV10 of a compound of Pb, Bi or Po can be far wider than the real one, as it is in PbTe and Bi₂Te₃.", "With spin–orbit coupling a gap in r²SCAN+rVV10 is usually too narrow, so it needn't be nearer the real one than the gap without."], "caution": "Some of these results are doubtful; see the notes after them.", "values": {"mean_linear_expansion_at_300_K_1e-6_per_K": null}, "structure": {"cell": {"a": 9.016, "b": 12.749, "c": 4.507}, "sites": [["Pb", "2a", 0, 0, 0], ["Sn", "2b", 0.5, 0, 0], ["Sn", "4f", 0.25, 0.25, 0.5], ["Te", "4h", 0.2554, 0, 0.5], ["Te", "4i", 0, 0.2526, 0]], "relaxed_in": "r²SCAN+rVV10", "starting_structure": "a calculated one from the Alexandria database"}, "ground_state": {"method": "r²SCAN+rVV10", "program": "our DFT code", "energy_above_hull_meV_per_atom": 5, "magnetic_order": "none"}, "notes_on_the_results": {"notes": ["No expansion was calculated, since the quasi-harmonic approximation needs every phonon to be real.", "With so small a gap the electrons are smeared by 0.15 eV, as a metal's are, which can put some of them across it.", "There are imaginary modes at 1 of the 8 wavevectors that were calculated. The lowest calculated mode is 33i cm⁻¹ at Γ. It has 52% of its kinetic energy on Sn and 45% on Te, and moves the atoms mostly along a. Sn moves furthest. So the crystal would distort at 0 K, unless zero-point motion prevents it. Heat can make such a structure stable, which harmonic phonons can't show."]}, "run_times": {"this_property": ["Our DFT code, r²SCAN+rVV10 single point, 55 runs: from 11 s (8 atoms, 432 k-points) to 3.4 min (32 atoms, 108 k-points) on 16 vCPUs, summing to 75 min.", "phonopy, phonon spectrum and thermal properties from given force constants (8 atoms): 2 s on 4 vCPUs (Intel Xeon).", "phonopy, phonon density of states from given force constants (8 atoms): 2 s on 4 vCPUs (Intel Xeon).", "Together these used 20 vCPU-hours."]}}